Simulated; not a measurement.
{"fragment": "CH3O", "formula": "CH3O", "covered_by": "dmbd*, 2 in the cell, or 1.3 a nm²", "abbreviations": {"dmbd": "2,3-dimethylbutadiene, C6H10"}, "face": "Ru(0001)", "about": "Part of a network of reactions for the thermal atomic layer deposition of Ru on itself. The slab was cut from the crystal at rev-vdW-DF2's lattice (a = 2.711, c = 4.276 Å), and is 6.4 Å thick, with its lowest 50% of atoms held. In rev-vdW-DF2's tests of this slab with Cl, CO and an adatom, a finer k-mesh than the energies' moved an energy of adsorption by up to 0.01 eV (0.5%), a wider cell (where the site was the same) by 0.01 eV (0.6%), and more held layers by 0.07 eV (3.3%), where the percentages are of those energies' mean size.", "method": "Plane-wave PAW DFT in our DFT code. rev-vdW-DF2 made the structures and vibrations, from starts that learned potentials proposed, and r²SCAN+rVV10, optB88-vdW and RPBE are single points on those structures. optB88-vdW is close kin to rev-vdW-DF2, so their agreement shows little. RPBE has no dispersion, so it binds large fragments too weakly, to the slab and to each other. A star marks what is adsorbed. Energies are electronic, with no zero-point energy unless they say so. PET-MAD ran with D3 dispersion. The slab is Ru100, with its lowest 50 atoms held, in a cell of 1.59 nm² by 25 Å, with a dipole correction. Its k-mesh is 2×2 shifted for structures and 3×3 shifted for energies, which are extrapolated from a Gaussian smearing of 0.2 eV. Each energy had a search for lower electronic states. rev-vdW-DF2's also tested for a magnet, and the other methods have spin only where it found one. In a bond or a structure the slab's atoms are marked (s) and the layer's (l), and z is from the slab's highest atom under the layer alone. Atoms count as bonded within 1.22 times the sum of their covalent radii plus 0.1 Å, and hollows of different stacking aren't told apart. Wavenumbers are with the slab held still, so by the reduced mass the stretch of a bond to one of its atoms is too low, by up to about half where that atom is much the lighter. The layer is held still too, so the stretch of a heavy atom's bond to one of its light atoms can be several times too low. The layer's copies are spectators, and whatever the equation names is added to them. Every structure has that same count, which stay whole on the slab but are arranged anew, and its energy is taken against the layer alone, as its own search arranged it, which needn't be the lowest way. What is added can squeeze the spectators into the rest of a small cell, which can cost more than on a wide face at this coverage. Only a metal atom that is added, bare or in a complex, may bond to spectators, and not if one of its ligands is their like. Any other bond to one counts as another species, and so as another step. Whether such a layer would form, or last at a process's temperature, isn't tested here.", "the_layer_alone_in_rev-vdW-DF2": {"copies_by_their_bonds": {"C to 1 Ru (×2); C to 2 Ru; C to 3 Ru; H to 1 Ru (×2)": 1, "C to 1 Ru (×3); C to 3 Ru": 1}}, "known_errors": ["Against 9 binding energies of H, O and small molecules on Ru, Rh and Ir, derived from measurements, the mean absolute error was 0.33 eV (29% of the mean size) in rev-vdW-DF2, 0.49 (43%) in r²SCAN+rVV10, 0.33 (29%) in optB88-vdW and 0.29 (25%) in RPBE. In rev-vdW-DF2, all of them were too strong. RPBE's error is mostly that of NH₃ and two alkanes, which it binds too weakly or not at all. In rev-vdW-DF2, 7 differences between them of over 0.2 eV (0.61 on average) were 25% off, and 100% had the right sign. So rev-vdW-DF2 missed our pass mark (0.2 eV and 25%, with differences under 50% off and 85% right in sign). Trends between faces are barely tested. No measured case had a halogen, a precursor or a large ligand, or was on Mo or a compound.", "That check is of clean faces. Among spectators only two values were checked, water's binding among O on Ru and CO's barrier to burning among O on Rh (with 0.44 of a layer, against the measured 0.5), and the mean absolute error was 0.18 eV (20% of the mean size) in rev-vdW-DF2, 0.33 (37%) in r²SCAN+rVV10, 0.18 (21%) in optB88-vdW and 0.27 (30%) in RPBE. These are too few for a pass.", "A lower arrangement may exist. A fragment that is no step's reactant has seldom had such a start.", "Of 161 random states and tops on covered faces, a search twice as long from another seed found one lower by over 0.1 eV for 29 (18%), by 1.12 eV at most, and only a higher one for 25. It found one for 1 of the 2 that had none.", "In 14 random cases with no spin in the narrower cells, VASP's r²SCAN+rVV10 gave the saddles' heights over their two ends within 0.008 eV of this program's on average (1.0% of their mean size), and 0.04 eV at worst."], "search": "The learned potential PET-MAD relaxed 73 starts, and then 32 changes to the lowest. Some were set aside, as it broke up (1 start); it bonded to a spectator (1 start); a spectator broke up (1 start). Another learned potential relaxed the lowest again. DFT relaxed 4 of the proposed structures.", "reaction": "CH4(g) + H2O(g) → CH3O* + 1.5 H2(g)", "its_energy_eV": {"covered": {"rev-vdW-DF2": 0.44, "r²SCAN+rVV10": 0.47, "optB88-vdW": 0.43, "RPBE": 1.28, "range": "0.85 eV, 130% of their mean size (0.04 eV without RPBE)", "signs": "agree"}, "clean": {"rev-vdW-DF2": 0.34, "r²SCAN+rVV10": 0.32, "optB88-vdW": 0.28, "RPBE": 1.18}}, "rise_from_the_clean_face_eV": {"rev-vdW-DF2": 0.1, "r²SCAN+rVV10": 0.15, "optB88-vdW": 0.15, "RPBE": 0.1, "range": "0.05 eV, 40% of their mean size (0.05 eV without RPBE)", "signs": "agree"}, "in_rev-vdW-DF2": {"bonded": "O to 3 Ru", "bonded_on_the_clean_face": "O to 3 Ru", "bonds_to_the_slab_Å": {"O5–Ru(s)": [2.18, 2.18, 2.2]}, "own_bonds_Å": {"C1–H2": 1.1, "C1–H3": 1.1, "C1–H4": 1.1, "C1–O5": 1.42}, "bader_charge_e": -0.51, "bader_charges_e": {"C1": 0.5, "H2": 0.01, "H3": 0.01, "H4": 0.03, "O5": -1.05}, "work_function_eV": {"the_layer_alone": 4.05, "with_it": 3.89}, "wavenumbers_cm-1": "87 96 166 278 282 297 1003 1121 1122 1401 1423 1428 2898 2968 2982", "to_the_nearest_spectators_Å": ["H3–H(l) 2.70", "H2–H(l) 2.71"], "structure_Å": "C1 0.00 0.00 2.86; H2 -0.02 1.03 3.26; H3 -0.87 -0.56 3.24; H4 0.93 -0.50 3.18; O5 -0.05 0.04 1.44; Ru(s) -1.38 0.84 -0.12; Ru(s) -0.06 -1.50 -0.11; Ru(s) 1.29 0.79 -0.11; H(l) -2.83 1.27 2.96; H(l) 0.22 3.28 1.76"}, "notes": ["Some of the clean face's values are from a cell of another width."], "run_times": ["a search for a fragment's layers with the learned potential PET-MAD (212 atoms): 4,407 s on 16 vCPUs (AMD EPYC).", "anneals by molecular dynamics, and relaxations with a learned potential, and not DFT (132 atoms): 113 s on one shared H100.", "relaxations with a learned potential, and not DFT, 2 runs (132 to 137 atoms): 1 to 2 s each on one shared H100.", "rev-vdW-DF2 relaxation of a slab in our DFT code, 8 runs (132 to 137 atoms): 158 to 2,315 s each on 16 vCPUs (AMD EPYC, Intel Xeon).", "a run of our DFT code that needed more memory (132 atoms): 815 s on 16 vCPUs (AMD EPYC).", "rev-vdW-DF2 single point on a slab in our DFT code, with a search for lower electronic states (132 atoms): 463 s on 32 vCPUs (AMD EPYC).", "a search for a fragment's poses with the learned potential PET-MAD (105 atoms): 223 s on 16 vCPUs (Intel Xeon).", "a search for a fragment's poses among spectators with the learned potential PET-MAD (137 atoms): 802 s on 16 vCPUs (Intel Xeon).", "r²SCAN+rVV10 single point on a slab in our DFT code, with a search for lower electronic states, 2 runs (132 to 137 atoms): 349 to 379 s each on 16 vCPUs (AMD EPYC).", "optB88-vdW single point on a slab in our DFT code, with a search for lower electronic states, 2 runs (132 to 137 atoms): 102 to 173 s each on 16 vCPUs (AMD EPYC, Intel Xeon).", "RPBE single point on a slab in our DFT code, with a search for lower electronic states, 2 runs (132 to 137 atoms): 85 to 103 s each on 16 vCPUs (AMD EPYC).", "rev-vdW-DF2 single point on a slab in our DFT code, with a search for lower electronic states, 2 runs (132 to 137 atoms): 83 to 1,504 s each on 16 vCPUs (AMD EPYC, Intel Xeon).", "rev-vdW-DF2 force constants of an adsorbate by finite differences in our DFT code (137 atoms): 2,490 s on 16 vCPUs (Intel Xeon)."]}